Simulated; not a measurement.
{"formula": "Tl2SeS2", "space_group": "Cmc2_1", "property": "relaxed structure and formation energy", "method": {"name": "r²SCAN+rVV10", "program": "our DFT code"}, "notes": ["A learned potential took the relaxation's first steps, and DFT finished it. No distortion of lower symmetry was looked for, except any that an order of spins or orbitals brings, so the crystal may be unstable against one.", "The values with spin–orbit coupling rest on a further run, with no atom moved. All the others leave it out. In our tests on six compounds, our DFT code and VASP differed by 0.01 eV per atom on average in the coupling's effect on the formation energy.", "The hull is built from a list of measured and predicted phases of these elements, in the same method. Most of those were relaxed by a learned potential and then loosely by DFT, which in a few left the potential's cell as it was.", "Without spin–orbit coupling, which lowers free atoms of Tl, Pb, Bi and Po, the cohesive energy is too high.", "A label such as Tl1 counts that element's sites, in the structure's order.", "The formation energy is relative to hcp Tl, trigonal Se and orthorhombic S₈.", "Our list of phases has no other structure of this formula, so none was compared.", "Without spin–orbit coupling, a narrow gap in r²SCAN+rVV10 of a compound of Sb, Te, Hg or Tl can be too wide as well as too narrow."], "values": {"formation_energy_eV_per_atom": -0.257, "energy_above_hull_meV_per_atom": 29, "cohesive_energy_eV_per_atom": 2.97, "band_gap_eV": 0.78, "gap_is_direct": false, "least_direct_gap_eV": 0.95, "density_g_per_cm3": 6.82, "volume_Å3_per_atom": 26.87, "magnetic_order": "none", "formation_energy_with_spin_orbit_eV_per_atom": -0.198, "band_gap_with_spin_orbit_eV": 0.69, "least_direct_gap_with_spin_orbit_eV": 0.88, "dimensions_of_bonding": 3, "is_polar": true, "nearest_neighbours_Å": {"Se–S": 2.24, "Tl–S": 3.1}, "neighbours": {"Tl1": "6 S (2 at 3.10, 2 at 3.39 and 2 at 3.45 Å), 1 Se at 3.44 Å and 1 Tl at 3.67 Å [1 more Se at 3.73 Å]", "Tl2": "6 S (2 at 3.14, 2 at 3.34 and 2 at 3.39 Å), 2 Se at 3.32 and 3.49 Å and 1 Tl at 3.67 Å [2 more Se at 4.03 Å]", "Se": "2 S at 2.24 Å (101° apart) and 3 Tl (1 at 3.32, 1 at 3.44 and 1 at 3.49 Å)", "S": "1 Se at 2.24 Å and 6 Tl at 3.10 to 3.45 Å"}, "lowest_mixture_of_other_formulas": [{"formula": "Tl2S5", "space_group": "P2_12_12_1", "share_of_atoms": 0.467, "formation_energy_eV_per_atom": -0.2, "structure_is_from": "the Materials Project"}, {"formula": "TlSe", "space_group": "I4/mcm", "share_of_atoms": 0.4, "formation_energy_eV_per_atom": -0.371, "structure_is_from": "the Materials Project"}, {"formula": "TlS", "space_group": "I4/mcm", "share_of_atoms": 0.133, "formation_energy_eV_per_atom": -0.329, "structure_is_from": "the Materials Project"}], "energy_above_that_mixture_meV_per_atom": 29}, "structure": {"cell": {"a": 7.117, "b": 10.297, "c": 7.334}, "sites": [["Tl", "4a", 0, 0.072, 0], ["Tl", "4a", 0, 0.4021, 0.1883], ["Se", "4a", 0, 0.278, 0.6314], ["S", "8b", 0.2428, 0.3291, 0.8121]], "relaxed_in": "r²SCAN+rVV10", "before_relaxation": {"source": "a calculated one, made by putting other elements into a structure from the Materials Project or the Crystallography Open Database and relaxing it with the learned potential PET-OMat", "space_group": "Cmc2_1", "cell": {"a": 7.376, "b": 10.441, "c": 7.503}, "sites": [["Tl", "4a", 0, 0.0732, 0], ["Tl", "4a", 0, 0.4019, 0.1858], ["Se", "4a", 0, 0.2779, 0.6292], ["S", "8b", 0.239, 0.33, 0.8021]]}}, "notes_on_the_results": {"notes": ["Through its 6 S, each Tl shares a face with 1 Tl, edges with 8 Tl, and corners with 10 Tl (Tl–S–Tl 132 to 147°). That count leaves out Se.", "No moments survive from a start with parallel spins.", "The band gap is indirect, from a point near k = (0, 1, 0.39) to a point near k = (0, 0.33, 0). The least direct gap lies at the zone-boundary point k = (0, 1, 0). Here k is in the reciprocal axes of the conventional cell."], "on_the_method": {"known_error": "On compounds with a large volume per atom in our tests, it missed measured formation enthalpies by 0.06 eV per atom and volumes by 1.7% on average. Its competing phases and elements may have used any of our builds. Put on one zero, their energies agreed within 0.13 meV per atom in nine of ten, but about one magnetic run in fifty ended in another state."}}, "run_times": {"relaxation_and_ground_state": ["The learned potential PET-MAD, first guess at the structure, which DFT may not use (10 atoms): 14 s on 4 vCPUs (Intel Xeon).", "Our DFT code, r²SCAN+rVV10 single point, 2 runs (10 atoms): 8 s (45 k-points, spin-polarised) and 13 s (48 k-points) on 4 vCPUs.", "Our DFT code, r²SCAN+rVV10 relaxation, 2 runs (10 atoms): 8 s (144 k-points, 2 steps) and 20 s (60 k-points, 9 steps) on 16 vCPUs (Intel Xeon).", "Our DFT code, r²SCAN+rVV10 single point with band energies (10 atoms, 96 k-points, bands at 96 k-points): 16 s on 16 vCPUs (Intel Xeon).", "Our DFT code, r²SCAN+rVV10 single point with band energies (10 atoms, 96 k-points, bands at 19 k-points): 26 s on 4 vCPUs (Intel Xeon).", "Our DFT code, r²SCAN+rVV10+SOC single point with band energies (10 atoms, 48 k-points, bands at 11 k-points): 11 s on 16 vCPUs (Intel Xeon).", "Together these used 19 vCPU-minutes."]}}